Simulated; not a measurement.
{"formula": "HfMo2O8", "space_group": "P-31c", "property": "infrared spectrum", "method": {"name": "r²SCAN+rVV10, from the harmonic vibrations at Γ and the Born charges, with the response to a field in r²SCAN", "program": "dft", "known_error": "In our tests of r²SCAN on 200 measured infrared and Raman lines of 41 crystals, half of the frequencies were within 1.6% and nine in ten within 7%, soft ones worst, but no intensity was compared with a measurement."}, "notes": ["By symmetry, the optical modes are 16A1g + 32Eg, seen in Raman spectra alone; 16A2u + 33Eu, seen in infrared spectra alone; and 17A1u + 16A2g, seen in neither.", "Only a few kinds of bond are examined in naming a mode's motion, so it may also stretch others.", "The lines are at their harmonic, transverse frequencies, and a negative one is imaginary. Stability away from Γ wasn't calculated. Intensities are areas, averaged over directions and for a mole of the formula as it's written. A relative one has the largest as 100, and is null where symmetry forbids the line. Brackets give the direction of the field that is absorbed. Only the main shares of the kinetic energy are given.", "The values leave out spin–orbit coupling.", "The remaining notes are on the crystal's structure and ground state.", "A real form can lie above another if it is made at high pressure or temperature. DFT can also misrank two forms, as r²SCAN puts rutile above anatase, and hcp Co above bcc.", "In a wide-gap oxide of Ti, V, Nb, Ta, Mo or W, the gap in r²SCAN+rVV10 is typically 0 to 15% below the measured edge of absorption, by our tests."], "caution": "Some of these results are doubtful; see the notes after them.", "structure": {"cell": {"a": 10.069, "c": 11.401}, "sites": [["Hf", "2b", 0, 0, 0], ["Hf", "4f", "1/3", "2/3", 0.0296], ["Mo", "12i", 0.0166, 0.3429, 0.6529], ["O", "12i", 0.0052, 0.1693, 0.1047], ["O", "12i", 0.0514, 0.3643, 0.8001], ["O", "12i", 0.1634, 0.4966, 0.1307], ["O", "12i", 0.1618, 0.5008, 0.5721]], "relaxed_in": "r²SCAN+rVV10", "starting_structure": "a calculated one from the Materials Project"}, "values": {"infrared_active_lines": 49, "strongest_line_cm-1": 767, "its_intensity_km_per_mol": 7708, "total_intensity_km_per_mol": 13863, "highest_polar_longitudinal_frequency_cm-1": 1028, "lines": [{"frequency_cm-1": -18, "symmetry": "A1u", "relative_intensity": null, "raman_active": false, "kinetic_energy": "O 45%, Hf 41%"}, {"frequency_cm-1": 40, "symmetry": "Eu (⊥ c)", "relative_intensity": 0, "raman_active": false, "kinetic_energy": "Mo 41%, Hf 38%, O 20%", "motion": "shifts MoO₄ groups"}, {"frequency_cm-1": 51, "symmetry": "A2u (∥ c)", "relative_intensity": 0, "raman_active": false, "kinetic_energy": "Hf 53%, O 31%, Mo 16%"}, {"frequency_cm-1": 53, "symmetry": "A2g", "relative_intensity": null, "raman_active": false, "kinetic_energy": "Hf 52%, O 29%, Mo 19%"}, {"frequency_cm-1": 55, "symmetry": "A1u", "relative_intensity": null, "raman_active": false, "kinetic_energy": "Hf 41%, Mo 33%, O 26%", "motion": "shifts MoO₄ groups"}, {"frequency_cm-1": 55, "symmetry": "Eg", "relative_intensity": null, "raman_active": true, "kinetic_energy": "O 81%, Mo 15%", "motion": "turns MoO₄ groups"}, {"frequency_cm-1": 56, "symmetry": "A1g", "relative_intensity": null, "raman_active": true, "kinetic_energy": "Hf 51%, O 26%, Mo 24%"}, {"frequency_cm-1": 64, "symmetry": "Eg", "relative_intensity": null, "raman_active": true, "kinetic_energy": "O 62%, Mo 32%"}, {"frequency_cm-1": 79, "symmetry": "Eu (⊥ c)", "relative_intensity": 0, "raman_active": false, "kinetic_energy": "Mo 38%, Hf 35%, O 27%"}, {"frequency_cm-1": 82, "symmetry": "Eg", "relative_intensity": null, "raman_active": true, "kinetic_energy": "Mo 38%, O 32%, Hf 30%"}, {"frequency_cm-1": 86, "symmetry": "Eg", "relative_intensity": null, "raman_active": true, "kinetic_energy": "Mo 38%, Hf 38%, O 23%"}, {"frequency_cm-1": 89, "symmetry": "Eu (⊥ c)", "relative_intensity": 0, "raman_active": false, "kinetic_energy": "Hf 44%, Mo 33%, O 24%"}, {"frequency_cm-1": 98, "symmetry": "Eu (⊥ c)", "relative_intensity": 0, "raman_active": false, "kinetic_energy": "O 87%", "motion": "turns MoO₄ groups"}, {"frequency_cm-1": 100, "symmetry": "A2g", "relative_intensity": null, "raman_active": false, "kinetic_energy": "O 73%, Mo 26%", "motion": "turns MoO₄ groups"}, {"frequency_cm-1": 100, "symmetry": "Eg", "relative_intensity": null, "raman_active": true, "kinetic_energy": "O 80%, Mo 15%", "motion": "turns MoO₄ groups"}, {"frequency_cm-1": 104, "symmetry": "A1g", "relative_intensity": null, "raman_active": true, "kinetic_energy": "O 93%", "motion": "turns MoO₄ groups"}, {"frequency_cm-1": 108, "symmetry": "Eu (⊥ c)", "relative_intensity": 0, "raman_active": false, "kinetic_energy": "O 65%, Mo 31%"}, {"frequency_cm-1": 110, "symmetry": "Eg", "relative_intensity": null, "raman_active": true, "kinetic_energy": "O 65%, Mo 28%"}, {"frequency_cm-1": 112, "symmetry": "A2u (∥ c)", "relative_intensity": 0, "raman_active": false, "kinetic_energy": "O 71%, Mo 29%", "motion": "turns MoO₄ groups"}, {"frequency_cm-1": 112, "symmetry": "A2g", "relative_intensity": null, "raman_active": false, "kinetic_energy": "O 81%, Mo 19%", "motion": "turns MoO₄ groups"}, {"frequency_cm-1": 115, "symmetry": "A1u", "relative_intensity": null, "raman_active": false, "kinetic_energy": "O 64%, Mo 29%"}, {"frequency_cm-1": 125, "symmetry": "Eu (⊥ c)", "relative_intensity": 0, "raman_active": false, "kinetic_energy": "O 85%", "motion": "turns MoO₄ groups"}, {"frequency_cm-1": 128, "symmetry": "A1g", "relative_intensity": null, "raman_active": true, "kinetic_energy": "O 69%, Mo 31%"}, {"frequency_cm-1": 140, "symmetry": "Eu (⊥ c)", "relative_intensity": 0, "raman_active": false, "kinetic_energy": "O 53%, Mo 33%"}, {"frequency_cm-1": 148, "symmetry": "A2u (∥ c)", "relative_intensity": 0, "raman_active": false, "kinetic_energy": "O 78%, Mo 16%", "motion": "turns MoO₄ groups"}, {"frequency_cm-1": 150, "symmetry": "Eu (⊥ c)", "relative_intensity": 0, "raman_active": false, "kinetic_energy": "O 66%, Mo 31%", "motion": "shifts MoO₄ groups"}, {"frequency_cm-1": 156, "symmetry": "Eg", "relative_intensity": null, "raman_active": true, "kinetic_energy": "O 57%, Mo 43%", "motion": "shifts MoO₄ groups"}, {"frequency_cm-1": 156, "symmetry": "A1u", "relative_intensity": null, "raman_active": false, "kinetic_energy": "O 74%, Mo 21%", "motion": "turns MoO₄ groups"}, {"frequency_cm-1": 158, "symmetry": "Eg", "relative_intensity": null, "raman_active": true, "kinetic_energy": "O 84%, Mo 15%"}, {"frequency_cm-1": 159, "symmetry": "A2u (∥ c)", "relative_intensity": 0, "raman_active": false, "kinetic_energy": "O 62%, Mo 28%", "motion": "shifts MoO₄ groups"}, {"frequency_cm-1": 159, "symmetry": "A2g", "relative_intensity": null, "raman_active": false, "kinetic_energy": "O 56%, Mo 42%", "motion": "shifts MoO₄ groups"}, {"frequency_cm-1": 162, "symmetry": "Eu (⊥ c)", "relative_intensity": 1, "raman_active": false, "kinetic_energy": "O 60%, Mo 25%"}, {"frequency_cm-1": 163, "symmetry": "A2g", "relative_intensity": null, "raman_active": false, "kinetic_energy": "O 80%"}, {"frequency_cm-1": 166, "symmetry": "A1u", "relative_intensity": null, "raman_active": false, "kinetic_energy": "O 49%, Mo 42%", "motion": "shifts MoO₄ groups"}, {"frequency_cm-1": 168, "symmetry": "Eg", "relative_intensity": null, "raman_active": true, "kinetic_energy": "O 54%, Mo 42%", "motion": "shifts MoO₄ groups"}, {"frequency_cm-1": 168, "symmetry": "A1g", "relative_intensity": null, "raman_active": true, "kinetic_energy": "O 66%, Mo 33%", "motion": "shifts MoO₄ groups"}, {"frequency_cm-1": 172, "symmetry": "A2u (∥ c)", "relative_intensity": 0, "raman_active": false, "kinetic_energy": "O 91%", "motion": "turns MoO₄ groups"}, {"frequency_cm-1": 175, "symmetry": "A1g", "relative_intensity": null, "raman_active": true, "kinetic_energy": "O 62%, Mo 21%, Hf 17%"}, {"frequency_cm-1": 177, "symmetry": "Eg", "relative_intensity": null, "raman_active": true, "kinetic_energy": "O 65%, Mo 34%"}, {"frequency_cm-1": 179, "symmetry": "Eu (⊥ c)", "relative_intensity": 11, "raman_active": false, "kinetic_energy": "Hf 43%, O 41%, Mo 16%"}, {"frequency_cm-1": 182, "symmetry": "A2g", "relative_intensity": null, "raman_active": false, "kinetic_energy": "Mo 43%, O 37%, Hf 20%", "motion": "shifts MoO₄ groups"}, {"frequency_cm-1": 184, "symmetry": "A1u", "relative_intensity": null, "raman_active": false, "kinetic_energy": "O 72%, Hf 21%"}, {"frequency_cm-1": 190, "symmetry": "A2u (∥ c)", "relative_intensity": 0, "raman_active": false, "kinetic_energy": "O 57%, Hf 30%"}, {"frequency_cm-1": 191, "symmetry": "A1g", "relative_intensity": null, "raman_active": true, "kinetic_energy": "Mo 57%, O 43%", "motion": "shifts MoO₄ groups"}, {"frequency_cm-1": 193, "symmetry": "Eu (⊥ c)", "relative_intensity": 5, "raman_active": false, "kinetic_energy": "O 61%, Hf 26%"}, {"frequency_cm-1": 194, "symmetry": "Eg", "relative_intensity": null, "raman_active": true, "kinetic_energy": "O 58%, Mo 21%, Hf 20%"}, {"frequency_cm-1": 199, "symmetry": "A2g", "relative_intensity": null, "raman_active": false, "kinetic_energy": "O 79%", "motion": "turns MoO₄ groups"}, {"frequency_cm-1": 202, "symmetry": "Eu (⊥ c)", "relative_intensity": 0, "raman_active": false, "kinetic_energy": "O 59%, Hf 24%, Mo 17%"}, {"frequency_cm-1": 208, "symmetry": "A1g", "relative_intensity": null, "raman_active": true, "kinetic_energy": "O 50%, Mo 26%, Hf 24%"}, {"frequency_cm-1": 212, "symmetry": "Eg", "relative_intensity": null, "raman_active": true, "kinetic_energy": "O 80%", "motion": "turns MoO₄ groups"}, {"frequency_cm-1": 213, "symmetry": "A2u (∥ c)", "relative_intensity": 2, "raman_active": false, "kinetic_energy": "Hf 44%, O 33%, Mo 24%"}, {"frequency_cm-1": 213, "symmetry": "A1u", "relative_intensity": null, "raman_active": false, "kinetic_energy": "O 66%, Hf 18%, Mo 16%"}, {"frequency_cm-1": 214, "symmetry": "Eu (⊥ c)", "relative_intensity": 0, "raman_active": false, "kinetic_energy": "Hf 44%, O 37%, Mo 19%"}, {"frequency_cm-1": 220, "symmetry": "Eu (⊥ c)", "relative_intensity": 0, "raman_active": false, "kinetic_energy": "O 44%, Hf 36%, Mo 20%"}, {"frequency_cm-1": 221, "symmetry": "Eg", "relative_intensity": null, "raman_active": true, "kinetic_energy": "O 44%, Hf 39%, Mo 17%"}, {"frequency_cm-1": 225, "symmetry": "Eg", "relative_intensity": null, "raman_active": true, "kinetic_energy": "O 60%, Hf 25%"}, {"frequency_cm-1": 226, "symmetry": "A1u", "relative_intensity": null, "raman_active": false, "kinetic_energy": "Hf 37%, Mo 36%, O 28%"}, {"frequency_cm-1": 226, "symmetry": "Eu (⊥ c)", "relative_intensity": 0, "raman_active": false, "kinetic_energy": "O 92%", "motion": "turns MoO₄ groups"}, {"frequency_cm-1": 267, "symmetry": "A2g", "relative_intensity": null, "raman_active": false, "kinetic_energy": "O 79%, Mo 19%", "motion": "bends MoO₄ groups"}, {"frequency_cm-1": 267, "symmetry": "Eg", "relative_intensity": null, "raman_active": true, "kinetic_energy": "O 94%", "motion": "bends MoO₄ groups"}, {"frequency_cm-1": 269, "symmetry": "Eu (⊥ c)", "relative_intensity": 0, "raman_active": false, "kinetic_energy": "O 98%", "motion": "bends MoO₄ groups"}, {"frequency_cm-1": 269, "symmetry": "A2u (∥ c)", "relative_intensity": 0, "raman_active": false, "kinetic_energy": "O 75%, Mo 20%", "motion": "bends MoO₄ groups"}, {"frequency_cm-1": 272, "symmetry": "Eu (⊥ c)", "relative_intensity": 0, "raman_active": false, "kinetic_energy": "O 88%", "motion": "bends MoO₄ groups"}, {"frequency_cm-1": 277, "symmetry": "Eg", "relative_intensity": null, "raman_active": true, "kinetic_energy": "O 88%", "motion": "bends MoO₄ groups"}, {"frequency_cm-1": 278, "symmetry": "A1g", "relative_intensity": null, "raman_active": true, "kinetic_energy": "O 96%", "motion": "bends MoO₄ groups"}, {"frequency_cm-1": 279, "symmetry": "A1u", "relative_intensity": null, "raman_active": false, "kinetic_energy": "O 95%", "motion": "bends MoO₄ groups"}, {"frequency_cm-1": 282, "symmetry": "Eu (⊥ c)", "relative_intensity": 0, "raman_active": false, "kinetic_energy": "O 92%", "motion": "bends MoO₄ groups"}, {"frequency_cm-1": 286, "symmetry": "A2u (∥ c)", "relative_intensity": 0, "raman_active": false, "kinetic_energy": "O 90%", "motion": "bends MoO₄ groups"}, {"frequency_cm-1": 289, "symmetry": "A2g", "relative_intensity": null, "raman_active": false, "kinetic_energy": "O 88%", "motion": "bends MoO₄ groups"}, {"frequency_cm-1": 298, "symmetry": "A2u (∥ c)", "relative_intensity": 3, "raman_active": false, "kinetic_energy": "O 84%", "motion": "bends MoO₄ groups"}, {"frequency_cm-1": 299, "symmetry": "Eu (⊥ c)", "relative_intensity": 1, "raman_active": false, "kinetic_energy": "O 93%", "motion": "bends MoO₄ groups"}, {"frequency_cm-1": 308, "symmetry": "A1u", "relative_intensity": null, "raman_active": false, "kinetic_energy": "O 94%", "motion": "bends MoO₄ groups"}, {"frequency_cm-1": 309, "symmetry": "A2g", "relative_intensity": null, "raman_active": false, "kinetic_energy": "O 79%, Mo 19%", "motion": "bends MoO₄ groups"}, {"frequency_cm-1": 310, "symmetry": "Eg", "relative_intensity": null, "raman_active": true, "kinetic_energy": "O 69%, Mo 28%", "motion": "bends MoO₄ groups"}, {"frequency_cm-1": 312, "symmetry": "A1g", "relative_intensity": null, "raman_active": true, "kinetic_energy": "O 93%", "motion": "bends MoO₄ groups"}, {"frequency_cm-1": 314, "symmetry": "A2u (∥ c)", "relative_intensity": 0, "raman_active": false, "kinetic_energy": "O 75%, Mo 20%", "motion": "bends MoO₄ groups"}, {"frequency_cm-1": 314, "symmetry": "Eg", "relative_intensity": null, "raman_active": true, "kinetic_energy": "O 92%", "motion": "bends MoO₄ groups"}, {"frequency_cm-1": 316, "symmetry": "Eu (⊥ c)", "relative_intensity": 0, "raman_active": false, "kinetic_energy": "O 95%", "motion": "bends MoO₄ groups"}, {"frequency_cm-1": 330, "symmetry": "Eg", "relative_intensity": null, "raman_active": true, "kinetic_energy": "O 98%", "motion": "bends MoO₄ groups"}, {"frequency_cm-1": 331, "symmetry": "Eu (⊥ c)", "relative_intensity": 0, "raman_active": false, "kinetic_energy": "O 92%", "motion": "bends MoO₄ groups"}, {"frequency_cm-1": 336, "symmetry": "Eg", "relative_intensity": null, "raman_active": true, "kinetic_energy": "O 97%", "motion": "bends MoO₄ groups"}, {"frequency_cm-1": 340, "symmetry": "A1u", "relative_intensity": null, "raman_active": false, "kinetic_energy": "O 84%", "motion": "bends MoO₄ groups"}, {"frequency_cm-1": 343, "symmetry": "A1g", "relative_intensity": null, "raman_active": true, "kinetic_energy": "O 94%", "motion": "bends MoO₄ groups"}, {"frequency_cm-1": 347, "symmetry": "Eu (⊥ c)", "relative_intensity": 1, "raman_active": false, "kinetic_energy": "O 72%, Mo 23%", "motion": "bends MoO₄ groups"}, {"frequency_cm-1": 352, "symmetry": "A2g", "relative_intensity": null, "raman_active": false, "kinetic_energy": "O 89%", "motion": "bends MoO₄ groups"}, {"frequency_cm-1": 354, "symmetry": "Eg", "relative_intensity": null, "raman_active": true, "kinetic_energy": "O 77%, Mo 20%", "motion": "bends MoO₄ groups"}, {"frequency_cm-1": 359, "symmetry": "Eg", "relative_intensity": null, "raman_active": true, "kinetic_energy": "O 80%, Mo 20%", "motion": "bends MoO₄ groups"}, {"frequency_cm-1": 359, "symmetry": "Eu (⊥ c)", "relative_intensity": 0, "raman_active": false, "kinetic_energy": "O 76%, Mo 21%", "motion": "bends MoO₄ groups"}, {"frequency_cm-1": 359, "symmetry": "A1u", "relative_intensity": null, "raman_active": false, "kinetic_energy": "O 78%, Mo 17%", "motion": "bends MoO₄ groups"}, {"frequency_cm-1": 363, "symmetry": "A2g", "relative_intensity": null, "raman_active": false, "kinetic_energy": "O 77%, Mo 22%", "motion": "bends MoO₄ groups"}, {"frequency_cm-1": 373, "symmetry": "A2u (∥ c)", "relative_intensity": 0, "raman_active": false, "kinetic_energy": "O 76%, Mo 23%", "motion": "bends MoO₄ groups"}, {"frequency_cm-1": 375, "symmetry": "Eu (⊥ c)", "relative_intensity": 0, "raman_active": false, "kinetic_energy": "O 80%, Mo 16%", "motion": "bends MoO₄ groups"}, {"frequency_cm-1": 375, "symmetry": "A1g", "relative_intensity": null, "raman_active": true, "kinetic_energy": "O 83%", "motion": "bends MoO₄ groups"}, {"frequency_cm-1": 381, "symmetry": "Eg", "relative_intensity": null, "raman_active": true, "kinetic_energy": "O 87%", "motion": "bends MoO₄ groups"}, {"frequency_cm-1": 385, "symmetry": "Eg", "relative_intensity": null, "raman_active": true, "kinetic_energy": "O 82%, Mo 17%", "motion": "bends MoO₄ groups"}, {"frequency_cm-1": 388, "symmetry": "Eu (⊥ c)", "relative_intensity": 0, "raman_active": false, "kinetic_energy": "O 82%, Mo 16%", "motion": "bends MoO₄ groups"}, {"frequency_cm-1": 405, "symmetry": "A1g", "relative_intensity": null, "raman_active": true, "kinetic_energy": "O 77%, Mo 23%", "motion": "bends MoO₄ groups"}, {"frequency_cm-1": 420, "symmetry": "A1u", "relative_intensity": null, "raman_active": false, "kinetic_energy": "O 78%, Mo 20%", "motion": "bends MoO₄ groups"}, {"frequency_cm-1": 765, "symmetry": "A2g", "relative_intensity": null, "raman_active": false, "kinetic_energy": "O 81%, Mo 19%", "motion": "stretches Mo–O antisymmetrically"}, {"frequency_cm-1": 765, "symmetry": "Eu (⊥ c)", "relative_intensity": 16, "raman_active": false, "kinetic_energy": "O 80%, Mo 20%", "motion": "stretches Mo–O antisymmetrically"}, {"frequency_cm-1": 767, "symmetry": "Eu (⊥ c)", "relative_intensity": 100, "raman_active": false, "kinetic_energy": "O 80%, Mo 20%", "motion": "stretches Mo–O antisymmetrically"}, {"frequency_cm-1": 773, "symmetry": "A2u (∥ c)", "relative_intensity": 0, "raman_active": false, "kinetic_energy": "O 81%, Mo 19%", "motion": "stretches Mo–O antisymmetrically"}, {"frequency_cm-1": 777, "symmetry": "Eg", "relative_intensity": null, "raman_active": true, "kinetic_energy": "O 82%, Mo 18%", "motion": "stretches Mo–O antisymmetrically"}, {"frequency_cm-1": 779, "symmetry": "Eu (⊥ c)", "relative_intensity": 3, "raman_active": false, "kinetic_energy": "O 82%, Mo 18%", "motion": "stretches Mo–O antisymmetrically"}, {"frequency_cm-1": 779, "symmetry": "A1g", "relative_intensity": null, "raman_active": true, "kinetic_energy": "O 80%, Mo 20%", "motion": "stretches Mo–O antisymmetrically"}, {"frequency_cm-1": 780, "symmetry": "Eg", "relative_intensity": null, "raman_active": true, "kinetic_energy": "O 83%, Mo 17%", "motion": "stretches Mo–O antisymmetrically"}, {"frequency_cm-1": 784, "symmetry": "Eu (⊥ c)", "relative_intensity": 0, "raman_active": false, "kinetic_energy": "O 82%, Mo 18%", "motion": "stretches Mo–O antisymmetrically"}, {"frequency_cm-1": 784, "symmetry": "A1u", "relative_intensity": null, "raman_active": false, "kinetic_energy": "O 80%, Mo 20%", "motion": "stretches Mo–O antisymmetrically"}, {"frequency_cm-1": 790, "symmetry": "Eg", "relative_intensity": null, "raman_active": true, "kinetic_energy": "O 84%, Mo 16%", "motion": "stretches Mo–O antisymmetrically"}, {"frequency_cm-1": 792, "symmetry": "Eg", "relative_intensity": null, "raman_active": true, "kinetic_energy": "O 83%, Mo 17%", "motion": "stretches Mo–O antisymmetrically"}, {"frequency_cm-1": 879, "symmetry": "A2u (∥ c)", "relative_intensity": 30, "raman_active": false, "kinetic_energy": "O 87%", "motion": "stretches Mo–O antisymmetrically"}, {"frequency_cm-1": 898, "symmetry": "Eu (⊥ c)", "relative_intensity": 0, "raman_active": false, "kinetic_energy": "O 85%, Mo 15%", "motion": "stretches Mo–O antisymmetrically"}, {"frequency_cm-1": 898, "symmetry": "Eg", "relative_intensity": null, "raman_active": true, "kinetic_energy": "O 85%, Mo 15%", "motion": "stretches Mo–O antisymmetrically"}, {"frequency_cm-1": 928, "symmetry": "Eg", "relative_intensity": null, "raman_active": true, "kinetic_energy": "O 83%, Mo 17%", "motion": "stretches Mo–O antisymmetrically"}, {"frequency_cm-1": 928, "symmetry": "Eu (⊥ c)", "relative_intensity": 0, "raman_active": false, "kinetic_energy": "O 83%, Mo 17%", "motion": "stretches Mo–O antisymmetrically"}, {"frequency_cm-1": 948, "symmetry": "A1u", "relative_intensity": null, "raman_active": false, "kinetic_energy": "O 80%, Mo 20%", "motion": "stretches Mo–O antisymmetrically"}, {"frequency_cm-1": 955, "symmetry": "A1g", "relative_intensity": null, "raman_active": true, "kinetic_energy": "O 82%, Mo 18%", "motion": "stretches Mo–O antisymmetrically"}, {"frequency_cm-1": 986, "symmetry": "A1u", "relative_intensity": null, "raman_active": false, "kinetic_energy": "O 98%", "motion": "stretches Mo–O symmetrically"}, {"frequency_cm-1": 989, "symmetry": "Eu (⊥ c)", "relative_intensity": 0, "raman_active": false, "kinetic_energy": "O 97%", "motion": "stretches Mo–O symmetrically"}, {"frequency_cm-1": 989, "symmetry": "Eg", "relative_intensity": null, "raman_active": true, "kinetic_energy": "O 97%", "motion": "stretches Mo–O symmetrically"}, {"frequency_cm-1": 997, "symmetry": "A2u (∥ c)", "relative_intensity": 0, "raman_active": false, "kinetic_energy": "O 94%", "motion": "stretches Mo–O"}, {"frequency_cm-1": 998, "symmetry": "Eg", "relative_intensity": null, "raman_active": true, "kinetic_energy": "O 95%", "motion": "stretches Mo–O"}, {"frequency_cm-1": 998, "symmetry": "Eu (⊥ c)", "relative_intensity": 0, "raman_active": false, "kinetic_energy": "O 95%", "motion": "stretches Mo–O"}, {"frequency_cm-1": 1007, "symmetry": "A2g", "relative_intensity": null, "raman_active": false, "kinetic_energy": "O 85%", "motion": "stretches Mo–O"}, {"frequency_cm-1": 1012, "symmetry": "A2u (∥ c)", "relative_intensity": 1, "raman_active": false, "kinetic_energy": "O 89%", "motion": "stretches Mo–O antisymmetrically"}, {"frequency_cm-1": 1012, "symmetry": "A2g", "relative_intensity": null, "raman_active": false, "kinetic_energy": "O 89%", "motion": "stretches Mo–O antisymmetrically"}, {"frequency_cm-1": 1022, "symmetry": "A1g", "relative_intensity": null, "raman_active": true, "kinetic_energy": "O 99%", "motion": "stretches Mo–O symmetrically"}, {"frequency_cm-1": 1024, "symmetry": "A2g", "relative_intensity": null, "raman_active": false, "kinetic_energy": "O 97%", "motion": "stretches Mo–O"}, {"frequency_cm-1": 1028, "symmetry": "A1g", "relative_intensity": null, "raman_active": true, "kinetic_energy": "O 89%", "motion": "stretches Mo–O antisymmetrically"}, {"frequency_cm-1": 1031, "symmetry": "A1u", "relative_intensity": null, "raman_active": false, "kinetic_energy": "O 89%", "motion": "stretches Mo–O antisymmetrically"}]}, "ground_state": {"method": "r²SCAN+rVV10", "program": "dft", "energy_above_hull_meV_per_atom": 22, "magnetic_order": "none"}, "notes_on_the_results": {"notes": ["The Born charges, as means over directions and each element's atoms, are 7.27 for Hf, 4.67 for Mo and −2.08 for O. A line's dipole needn't follow from the mean Born charges, since their principal values run from −5.35 to −0.50 for O.", "The lowest vibration at Γ, at 18i cm⁻¹, is too near zero to tell whether the crystal would distort.", "The remaining notes are on the crystal's structure and ground state.", "The crystal lies 22 meV per atom above another structure of this formula, one from the Materials Project in space group C2/c."]}, "run_times": {"this_property": ["r²SCAN+rVV10 finite-difference Γ-point phonons with their ground state (66 atoms, 12 k-points): 12 min on 16 vCPUs (AMD EPYC).", "r²SCAN DFPT permittivity and Born charges with their ground state (66 atoms, 12 k-points, further k-points of its own for the field's response): 2.4 min on 16 vCPUs (AMD EPYC).", "Together these used 3.7 vCPU-hours."]}}